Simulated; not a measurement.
{"formula": "Eu2ZnO2BrCl", "space_group": "I4mm", "property": "band gap", "method": {"name": "HSE06, without phonons or spin–orbit coupling", "program": "our DFT code", "known_error": "In our tests on three rock-salt chalcogenides of divalent europium, HSE06's gap was 1 to 1.5 eV narrower than the measured one, and we have no test on its other compounds."}, "notes": ["The least direct gap is taken within one spin.", "With divalent europium this gap depends on the code: VASP's is usually about 0.3 eV narrower than our DFT code's.", "HSE06 with spin–orbit coupling isn't set up here for magnets.", "Coordinates of k are in the reciprocal axes of the conventional cell.", "The remaining notes are on the crystal's structure and ground state.", "r²SCAN can make the volume of a compound of divalent Eu 5% too small.", "Going by its formulas, the lowest mixture of competing phases holds more trivalent Eu than the crystal does. r²SCAN binds that ion too weakly, and so puts the crystal too low against that mixture, by up to about 60 meV per atom.", "r²SCAN puts europium's filled 4f states too high, so the real gap may be much wider than r²SCAN's.", "r²SCAN can choose the wrong magnetic order, or give one to a crystal that really has none."], "structure": {"cell": {"a": 4.05, "c": 15.947}, "sites": [["Eu", "2a", 0, 0, 0], ["Eu", "2a", 0, 0, 0.204], ["Zn", "2a", 0, 0, 0.6016], ["O", "4b", 0, 0.5, 0.1037], ["Br", "2a", 0, 0, 0.7894], ["Cl", "2a", 0, 0, 0.4331]], "relaxed_in": "r²SCAN", "starting_structure": "a calculated one from the Open Quantum Materials Database"}, "values": {"band_gap_eV": 2.26, "gap_type": "indirect", "valence_top_at": "zone-boundary point k = (0.5, 0.5, 0.5)", "conduction_bottom_at": "Γ", "least_direct_gap_eV": 2.42, "least_direct_gap_at": "Γ", "band_gap_with_spin_orbit_eV": null}, "ground_state": {"method": "r²SCAN", "program": "our DFT code", "energy_above_hull_meV_per_atom": 104, "band_gap_eV": 0.4, "magnetic_order": "ferromagnetic"}, "notes_on_the_results": {"notes": ["Both edges belong to the majority spin."]}, "run_times": {"this_property": ["Our DFT code, HSE06 single point with band energies (7 atoms, 75 k-points, bands at 5 k-points, spin-polarised): 24 s on 16 vCPUs (Intel Xeon)."]}}